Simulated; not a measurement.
{"formula": "C7H7IO", "space_group": "Pca2_1", "property": "band gap", "method": {"name": "HSE06, without phonons or spin–orbit coupling, but for the values that name the coupling", "program": "dft", "known_error": "In our tests on crystals of molecules or rare-gas atoms, HSE06's gap was 2 to 4.6 eV narrower than our G₀W₀'s and 3.8 narrower than one measured band gap, though 0.3 above one edge of absorption."}, "notes": ["The change that spin–orbit coupling makes to the gap is from HSE06 made self-consistent with it."], "structure": {"cell": {"a": 6.177, "b": 7.019, "c": 16.7}, "sites": [["C", "4a", 0.0064, 0.2456, 0], ["C", "4a", 0.0237, 0.3175, 0.1409], ["C", "4a", 0.1157, 0.3265, 0.0647], ["C", "4a", 0.1772, 0.7676, 0.6517], ["C", "4a", 0.1955, 0.8398, 0.5114], ["C", "4a", 0.2118, 0.8452, 0.0868], ["C", "4a", 0.212, 0.3259, 0.4086], ["H", "4a", 0.0549, 0.9111, 0.0952], ["H", "4a", 0.1107, 0.3781, 0.1911], ["H", "4a", 0.0858, 0.2618, 0.4457], ["H", "4a", 0.1774, 0.2993, 0.3457], ["H", "4a", 0.2188, 0.4793, 0.4196], ["H", "4a", 0.224, 0.9038, 0.9603], ["H", "4a", 0.272, 0.3942, 0.0575], ["O", "4a", 0.0835, 0.2394, 0.9239], ["I", "4a", 0.1783, 0.7809, 0.2654]], "relaxed_in": "r²SCAN+rVV10", "starting_structure": "a measured one from the Crystallography Open Database"}, "values": {"band_gap_eV": 4.39, "gap_type": "direct", "valence_top_at": "Γ", "conduction_bottom_at": "Γ", "least_direct_gap_eV": 4.39, "band_gap_with_spin_orbit_eV": 4.34, "least_direct_gap_with_spin_orbit_eV": 4.34}, "ground_state": {"method": "r²SCAN+rVV10", "program": "dft", "energy_above_hull_meV_per_atom": 215, "band_gap_eV": 3.61, "band_gap_with_spin_orbit_eV": 3.57, "magnetic_order": "none"}, "run_times": {"this_property": ["HSE06 single point with band energies (64 atoms, 8 k-points, bands at 5 k-points): 38 s on 32 vCPUs (Intel Xeon).", "HSE06 single point (64 atoms, 9 k-points): 25 s on 16 vCPUs (AMD EPYC).", "HSE06+SOC single point (64 atoms, 9 k-points): 2.3 min on 32 vCPUs (Intel Xeon).", "Together these used 1.7 vCPU-hours."]}}